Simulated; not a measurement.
{"formula": "CaSiO3", "space_group": "Pm-3m", "property": "Bader charges", "method": {"name": "r²SCAN, with Bader's analysis of the density", "program": "our DFT code", "known_error": "In our tests on over 100 crystals, our DFT code's and VASP's mean charges of an element differed by 0.01 e in the median, and by about 0.3 e at most, in perchlorates, where our DFT code's match a calculation with all the electrons."}, "notes": ["A Bader charge is not an oxidation state: in a salt it's usually smaller, and in an alloy it also counts how the atoms share the space.", "Our own script averages the atoms' charges, and gives any maximum of the density on a bond between two like atoms of a non-metal or metalloid to those atoms.", "The remaining notes are on the crystal's structure and ground state.", "The gap in r²SCAN is typically 20 to 30% too narrow, by our tests."], "caution": "The crystal's structure or ground state is in some doubt; see the notes after the results.", "structure": {"cell": {"a": 3.571}, "sites": [["Ca", "1a", 0, 0, 0], ["Si", "1b", 0.5, 0.5, 0.5], ["O", "3c", 0, 0.5, 0.5]], "relaxed_in": "r²SCAN", "starting_structure": "a calculated one from the Materials Project"}, "values": {"mean_charges_e": {"Ca": 1.6, "Si": 3.36, "O": -1.65}, "mean_basin_volumes_Å3": {"Ca": 10.3, "Si": 2.5, "O": 10.9}}, "ground_state": {"method": "r²SCAN", "program": "our DFT code", "energy_above_hull_meV_per_atom": 195, "magnetic_order": "none"}, "notes_on_the_results": {"notes": ["The remaining notes are on the crystal's structure and ground state.", "The crystal lies 195 meV per atom above another structure of this formula, a measured one (COD 9005777) in space group P-1."]}, "run_times": {"this_property": ["Our DFT code, r²SCAN single point with Bader charges (5 atoms, 864 k-points): 5 s on 4 vCPUs (AMD EPYC)."]}}